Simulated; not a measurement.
{"formula": "CoIr2Pd", "space_group": "R-3m", "property": "Mössbauer parameters", "of": {"nucleus": "193Ir"}, "method": {"name": "r²SCAN", "program": "dft", "known_error": "These runs use the DFT code's usual PAW data, as the ground state did."}, "notes": ["The hyperfine field rests on the calculated magnetic order, leaves out its orbital and dipolar parts, which can be as large, and isn't given as a value. It has hardly been tested at this nucleus, and may be several times off.", "Spin–orbit coupling is left out, which can move the gradients at and beside Ir. In our tests it moved some heavy elements' by next to nothing, and Bi's in Bi₂Se₃ by over half.", "The gradients are those of the magnetic state, whose order, uneven filling of the orbitals or slight distortion can give a site a gradient or an asymmetry that the structure's symmetry forbids.", "The remaining notes are on the crystal's structure and ground state.", "r²SCAN puts the magnetic metals Cr, Fe and Co too low in energy beside many of their compounds, so one that has been made can seem unstable, most of all where that element is among its competing phases.", "r²SCAN can give a metal moments that are too large, or that the real one lacks, and can choose the wrong order."], "values": {"sites": {"Ir": {"isomer_shift_mm_per_s": 0.45, "quadrupole_splitting_mm_per_s": 0.63, "Vzz_1e21_V_per_m2": 4.11, "asymmetry": 0, "Vzz_axis": "along c", "contact_hyperfine_field_T": null}}}, "structure": {"cell": {"a": 2.693, "c": 26.155}, "sites": [["Co", "3a", 0, 0, 0], ["Ir", "6c", 0, 0, 0.2551], ["Pd", "3b", 0, 0, 0.5]], "relaxed_in": "r²SCAN", "starting_structure": "a calculated one from the Alexandria database"}, "ground_state": {"method": "r²SCAN", "program": "dft", "energy_above_hull_meV_per_atom": 71, "magnetic_order": "antiferromagnetic"}, "notes_on_the_results": {"notes": ["The parameters are for atoms at rest. Velocities are for the γ ray of 73 keV. The splitting has the sign of eQVzz, for the ground level's tabulated quadrupole moment Q of +751 mb (Stone, IAEA, INDC(NDS)-0833, 2021).", "At Ir the calculation gives a contact hyperfine field of size 34.2 T.", "By Löwdin's projections in the DFT code, Ir's d orbitals hold 7.94 electrons, and dxy + dx²−y² − (dxz + dyz)/2 − dz² is −0.19, with z along the axis of Vzz. These counts move charge from anions to cations, so they compare only between sites with like neighbours, and to about 0.03 electron. A positive imbalance makes Vzz more positive, but uneven p orbitals, which aren't counted, often outweigh it.", "The isomer shift is against Ir metal, from the density at the nucleus by a straight line that is fitted to the measured shifts of 7 sites. So few sites make the known error itself unsure, and five of them are complex ions, which we calculated in salts of our own choice."]}, "run_times": {"this_property": ["r²SCAN single point with electric field gradients (8 atoms, 4,096 k-points, spin-polarised): 3.0 min on 16 vCPUs (Intel Xeon).", "r²SCAN single point with electric field gradients on a coarser k-mesh as a check (8 atoms, 1,728 k-points, spin-polarised): 3.7 min on 4 vCPUs (Intel Xeon).", "r²SCAN single point (8 atoms, 2,700 k-points, spin-polarised): 59 s on 16 vCPUs (AMD EPYC).", "Together these used 79 vCPU-minutes."]}}